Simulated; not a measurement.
{"formula": "Tl2ThI4Br2", "space_group": "C2/m", "property": "Bader charges", "method": {"name": "r²SCAN+rVV10, with Bader's analysis of the density", "program": "our DFT code", "known_error": "In our tests on over 100 crystals, our DFT code's and VASP's mean charges of an element differed by 0.01 e in the median, and by about 0.3 e at most, in perchlorates, where our DFT code's match a calculation with all the electrons."}, "notes": ["A Bader charge is not an oxidation state: in a salt it's usually smaller, and in an alloy it also counts how the atoms share the space.", "Our own script averages the atoms' charges, and gives any maximum of the density on a bond between two like atoms of a non-metal or metalloid to those atoms.", "The values leave out spin–orbit coupling.", "The remaining notes are on the crystal's structure and ground state.", "Without spin–orbit coupling, the gap in r²SCAN+rVV10 of a halide of Tl or Pb is typically about 10% too narrow.", "With spin–orbit coupling a gap in r²SCAN+rVV10 is usually too narrow, so it needn't be nearer the real one than the gap without."], "values": {"mean_charges_e": {"Tl": 0.68, "Th": 2.3, "I": -0.59, "Br": -0.66}, "mean_basin_volumes_Å3": {"Tl": 35.7, "Th": 22.0, "I": 48.0, "Br": 40.2}}, "structure": {"cell": {"a": 13.425, "b": 8.23, "c": 8.213, "beta": 126.2}, "sites": [["Tl", "4i", 0.2387, 0, 0.728], ["Th", "2a", 0, 0, 0], ["I", "8j", 0.0531, 0.2591, 0.3115], ["Br", "4i", 0.2499, 0, 0.1509]], "relaxed_in": "r²SCAN+rVV10", "starting_structure": "a calculated one from the Alexandria database"}, "ground_state": {"method": "r²SCAN+rVV10", "program": "our DFT code", "energy_above_hull_meV_per_atom": 41, "magnetic_order": "none"}, "run_times": {"this_property": ["Our DFT code, r²SCAN+rVV10 single point with Bader charges (9 atoms, 5×5×5 k-mesh): 16 s on 16 vCPUs (Intel Xeon)."]}}